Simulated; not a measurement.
{"formula": "Ag2MgHgCl6", "space_group": "R3", "property": "effective masses", "method": {"name": "r²SCAN without spin–orbit coupling or phonons, as the bare bands' conductivity masses, averaged over each edge's carriers at 300 K", "program": "The DFT code and BoltzTraP2 26.3.1", "known_error": "We have no test on bands as narrow as its holes', whose masses depend strongly on the functional, and whose real carriers often hop as small polarons, while in our tests the electrons' masses of 12 semiconductors were 8% off HSE06's."}, "notes": ["A carrier's mass is the harmonic mean over directions.", "The distance to the next band is the least at one k-point, among the states within 0.1 eV of the edge.", "Spin–orbit coupling on its heavy atoms can change the masses markedly.", "Spin–orbit coupling splits a degenerate valence top, and can make the holes' density-of-states mass lighter.", "The remaining notes are on the crystal's structure and ground state.", "r²SCAN puts Cu's and Ag's filled d levels too high, so such a compound's gap is typically 1 to 2 eV too narrow, and can close."], "values": {"electron_mass_mₑ": 0.43, "electron_masses_by_direction_mₑ": {"in the ab plane": 0.42, "along c": 0.45}, "electron_density_of_states_mass_mₑ": 0.41, "effective_density_of_conduction_states_at_300_K_per_cm3": 6.6e+18, "conduction_bottom_at": "Γ", "distance_to_the_next_conduction_band_eV": 2.41, "hole_mass_mₑ": 4.2, "hole_masses_by_direction_mₑ": {"in the ab plane": 3.9, "along c": 5.1}, "hole_density_of_states_mass_mₑ": 7.7, "effective_density_of_valence_states_at_300_K_per_cm3": 5.3e+20, "valence_top_at": "Γ", "distance_to_the_next_valence_band_eV": 0.0}, "structure": {"cell": {"a": 6.754, "c": 17.655}, "sites": [["Ag", "3a", 0, 0, 0], ["Ag", "3a", 0, 0, 0.49], ["Mg", "3a", 0, 0, 0.7053], ["Hg", "3a", 0, 0, 0.2107], ["Cl", "9b", 0.0019, 0.3707, 0.4456], ["Cl", "9b", 0.0456, 0.6841, 0.2824]], "relaxed_in": "r²SCAN", "starting_structure": "a calculated one from the Alexandria database"}, "ground_state": {"method": "r²SCAN", "program": "dft", "energy_above_hull_meV_per_atom": 41, "magnetic_order": "none"}, "notes_on_the_results": {"notes": ["Two bands meet at the valence top, to within 5 meV."]}, "run_times": {"this_property": ["r²SCAN single point with band energies, 3 runs (10 atoms, 50 k-points): from 8 s (bands at 1 k-point) to 18 s (bands at 40 k-points) on 4 vCPUs (Intel Xeon), summing to 39 s.", "r²SCAN single point with band energies, 4 runs (10 atoms, 50 k-points): from 18 s (bands at 194 k-points) to 35 s (bands at 320 k-points) on 16 vCPUs (Intel Xeon), summing to 1.7 min.", "BoltzTraP2, band interpolation and Boltzmann transport (10 atoms, 5 bands, 496 irreducible k-points): 20 s on 4 vCPUs (Intel Xeon).", "Together these used 31 vCPU-minutes."]}}